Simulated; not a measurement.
{"formula": "La2MgCu3Ge4", "space_group": "P-4m2", "property": "Bader charges", "method": {"name": "r²SCAN, with Bader's analysis of the density", "program": "our DFT code", "known_error": "In our tests on over 100 crystals, our DFT code's and VASP's mean charges of an element differed by 0.01 e in the median, and by about 0.3 e at most, in perchlorates, where our DFT code's match a calculation with all the electrons."}, "notes": ["Sites are numbered by element in the order of the structure's list, and are given only where an element's atoms differ by 0.05 e or more.", "A Bader charge is not an oxidation state: in a salt it's usually smaller, and in an alloy it also counts how the atoms share the space.", "Our own script averages the atoms' charges, and gives any maximum of the density on a bond between two like atoms of a non-metal or metalloid to those atoms.", "Electrons between the atoms, as in an electride, count as an atom's unless the density has a maximum there."], "structure": {"cell": {"a": 4.281, "c": 10.405}, "sites": [["La", "2g", 0, 0.5, 0.2607], ["Mg", "1a", 0, 0, 0], ["Cu", "1b", 0.5, 0.5, 0], ["Cu", "2g", 0, 0.5, 0.6203], ["Ge", "1c", 0.5, 0.5, 0.5], ["Ge", "1d", 0, 0, 0.5], ["Ge", "2g", 0, 0.5, 0.854]], "relaxed_in": "r²SCAN", "starting_structure": "a calculated one from the Alexandria database"}, "values": {"mean_charges_e": {"La": 1.53, "Mg": 1.55, "Cu": -0.32, "Ge": -0.91}, "charges_of_unlike_sites_e": {"Ge1": -0.4, "Ge2": -0.41, "Ge3": -1.42}, "mean_basin_volumes_Å3": {"La": 22.1, "Mg": 6.2, "Cu": 15.8, "Ge": 23.2}}, "ground_state": {"method": "r²SCAN", "program": "our DFT code", "energy_above_hull_meV_per_atom": 32, "magnetic_order": "none"}, "run_times": {"this_property": ["Our DFT code, r²SCAN single point with Bader charges (10 atoms, 486 k-points): 52 s on 4 vCPUs (AMD EPYC)."]}}